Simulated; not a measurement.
{"formula": "SrZrO3", "space_group": "Pnma", "property": "relaxed structure and ground state", "method": {"name": "MS2", "program": "VASP 6.6.1", "in_general": "The crystal is relaxed with density functional theory in VASP, a plane-wave PAW code, using MS2, a meta-GGA functional, with spin. DFT starts from a learned potential's guess (PET-MAD or PET-OMat) where that lies near the starting structure, and from the starting structure too where the guess goes far. A few collinear magnetic orders are tried wherever a moment survives, and the relaxation keeps the starting symmetry unless such an order lowers it. All this is at 0 K, for perfectly ordered crystals, without zero-point energy, spin–orbit coupling, a Hubbard U or long-range dispersion forces. VASP gives the energies, forces and stresses, and our own optimiser moves the atoms and the cell, with the stress corrected for the finite cutoff. In our tests, runs on one structure settled in states up to 0.17 eV per atom apart, and volumes were up to 8% too small."}, "values": {"volume_Å3_per_atom": 13.85, "density_g_per_cm3": 5.44, "formation_energy_eV_per_atom": -3.392, "band_gap_eV": 4.05, "least_direct_gap_eV": 4.07, "magnetic_order": "none"}, "structure": {"cell": {"a": 5.836, "b": 8.201, "c": 5.785}, "sites": [["Sr", "4c", 0.0319, 0.25, 0.4932], ["Zr", "4a", 0, 0, 0], ["O", "4c", 0.4808, 0.25, 0.5738], ["O", "8d", 0.2139, 0.5389, 0.7136]], "relaxed_in": "MS2", "starting_structure": "a measured one from the Crystallography Open Database", "before_relaxation": {"space_group": "Pnma", "cell": {"a": 5.811, "b": 8.196, "c": 5.791}, "sites": [["Sr", "4c", 0.0242, 0.25, 0.496], ["Zr", "4a", 0, 0, 0], ["O", "4c", 0.488, 0.25, 0.589], ["O", "8d", 0.208, 0.525, 0.7197]]}}, "measured": ["Measured at an unlisted temperature: a = 5.811 Å, b = 8.196 Å and c = 5.791 Å (Cavalcante et al., Solid State Sciences 9, 1020, 2007; COD 1528398). The relaxed volume is 0.4% larger. In the measured cell, the relaxed fractional coordinates put every atom within 0.13 Å of its measured place."], "notes_on_the_results": {"notes": ["Relaxed SrZrO₃: space group Pnma, 20 atoms in the primitive cell, 13.85 Å³ per atom, 5.44 g/cm³", "Neighbours: Sr has 10 O (8 at 2.52 to 2.89 and 2 at 3.25 to 3.29 Å) [2 more O at 3.45 Å]. Zr has 6 O at 2.10 Å [ZrO₆ octahedron]. O1 has 2 Zr at 2.10 Å (156° apart) and 4 Sr (2 at 2.52 to 2.66 and 2 at 3.25 to 3.29 Å). O2 has 2 Zr at 2.10 Å (156° apart) and 3 Sr (1 at 2.55, 1 at 2.80 and 1 at 2.89 Å). The shortest Sr–Zr distance is 3.42 Å.", "Formation energy: −3.392 eV per atom, from fcc Sr (space group Fm-3m), hcp Zr (space group P6_3/mmc) and O₂ molecules.", "Magnetism: no moments survive from a start with parallel spins.", "Band gap (MS2): 4.05 eV, indirect, from the zone-boundary point k = (0.5, 0, 0.5) to Γ. The least direct gap is 4.07 eV, at Γ. Here k is in the reciprocal axes of the conventional cell."]}, "run_times": {"this_calculation": ["VASP, MS2 single point, 2 runs (20 atoms): 7.5 min (72 k-points) and 14 min (24 k-points, spin-polarised, light settings) on 4 vCPUs (AMD EPYC).", "The learned potential PET-OMat, finite-difference Hessian to precondition DFT's relaxation (20 atoms): 14 s on 4 vCPUs (Intel Xeon).", "VASP, MS2 relaxation (20 atoms, 24 k-points, 3 steps): 4.1 min on 16 vCPUs (AMD EPYC).", "VASP, MS2 single point with band energies (20 atoms, 36 k-points, bands at 129 k-points): 14 min on 16 vCPUs (AMD EPYC).", "Together these used 6.1 vCPU-hours."]}}